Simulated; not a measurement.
{"formula": "LaP5O14", "space_group": "P1", "property": "electric field gradients and quadrupole couplings", "method": {"name": "r²SCAN", "program": "dft", "known_error": "In our tests on 74 crystals, 83 quadrupole couplings of various elements lay typically 10% from the measured ones, and within 25% four times in five, though small ones can be far off."}, "notes": ["The gradients are for atoms at rest. Vzz is the tensor's principal value of largest size. A coupling is the size of eQVzz/h, for the isotope's tabulated quadrupole moment Q (Stone, IAEA, INDC(NDS)-0833, 2021). A site's number counts its element's sites in the structure's order.", "The remaining notes are on the crystal's structure and ground state.", "The gap in r²SCAN is typically 20 to 30% too narrow, by our tests."], "caution": "Some of these results are doubtful; see the notes after them.", "values": {"sites": {"La1": {"Vzz_1e21_V_per_m2": -8.24, "asymmetry": 0.27, "Vzz_axis": "at 30° to its shortest bond (to O)", "isotope": "139La", "quadrupole_coupling_size_MHz": 41.1, "highest_NQR_line_MHz": 8.74}, "La2": {"Vzz_1e21_V_per_m2": 2.88, "asymmetry": 0.92, "Vzz_axis": "at 40° to its shortest bond (to O)", "isotope": "139La", "quadrupole_coupling_size_MHz": 14.4, "highest_NQR_line_MHz": 2.8}, "P1": {"Vzz_1e21_V_per_m2": -5.54, "asymmetry": 0.35}, "P2": {"Vzz_1e21_V_per_m2": -5.67, "asymmetry": 0.34}, "P3": {"Vzz_1e21_V_per_m2": -9.77, "asymmetry": 0.48}, "P4": {"Vzz_1e21_V_per_m2": -8.88, "asymmetry": 0.56}, "P5": {"Vzz_1e21_V_per_m2": -10.2, "asymmetry": 0.47}, "P6": {"Vzz_1e21_V_per_m2": -5.86, "asymmetry": 0.28}, "P7": {"Vzz_1e21_V_per_m2": -6.0, "asymmetry": 0.25}, "P8": {"Vzz_1e21_V_per_m2": -9.99, "asymmetry": 0.49}, "P9": {"Vzz_1e21_V_per_m2": -10.0, "asymmetry": 0.48}, "P10": {"Vzz_1e21_V_per_m2": -8.96, "asymmetry": 0.56}, "O1": {"Vzz_1e21_V_per_m2": 14.4, "asymmetry": 0.31, "isotope": "17O", "quadrupole_coupling_size_MHz": 8.91, "highest_NQR_line_MHz": 2.62}, "O2": {"Vzz_1e21_V_per_m2": 8.78, "asymmetry": 0.13, "isotope": "17O", "quadrupole_coupling_size_MHz": 5.44, "highest_NQR_line_MHz": 1.63}, "O3": {"Vzz_1e21_V_per_m2": 13.8, "asymmetry": 0.33, "isotope": "17O", "quadrupole_coupling_size_MHz": 8.54, "highest_NQR_line_MHz": 2.51}, "O4": {"Vzz_1e21_V_per_m2": 8.69, "asymmetry": 0.18, "isotope": "17O", "quadrupole_coupling_size_MHz": 5.38, "highest_NQR_line_MHz": 1.6}, "O5": {"Vzz_1e21_V_per_m2": 8.72, "asymmetry": 0.12, "isotope": "17O", "quadrupole_coupling_size_MHz": 5.4, "highest_NQR_line_MHz": 1.61}, "O6": {"Vzz_1e21_V_per_m2": 13.3, "asymmetry": 0.39, "isotope": "17O", "quadrupole_coupling_size_MHz": 8.23, "highest_NQR_line_MHz": 2.4}, "O7": {"Vzz_1e21_V_per_m2": 8.06, "asymmetry": 0.18, "isotope": "17O", "quadrupole_coupling_size_MHz": 4.99, "highest_NQR_line_MHz": 1.49}, "O8": {"Vzz_1e21_V_per_m2": 14.0, "asymmetry": 0.28, "isotope": "17O", "quadrupole_coupling_size_MHz": 8.64, "highest_NQR_line_MHz": 2.55}, "O9": {"Vzz_1e21_V_per_m2": 8.39, "asymmetry": 0.15, "isotope": "17O", "quadrupole_coupling_size_MHz": 5.19, "highest_NQR_line_MHz": 1.55}, "O10": {"Vzz_1e21_V_per_m2": 8.59, "asymmetry": 0.24, "isotope": "17O", "quadrupole_coupling_size_MHz": 5.32, "highest_NQR_line_MHz": 1.58}, "O11": {"Vzz_1e21_V_per_m2": 8.19, "asymmetry": 0.09, "isotope": "17O", "quadrupole_coupling_size_MHz": 5.07, "highest_NQR_line_MHz": 1.52}, "O12": {"Vzz_1e21_V_per_m2": 13.8, "asymmetry": 0.41, "isotope": "17O", "quadrupole_coupling_size_MHz": 8.53, "highest_NQR_line_MHz": 2.48}, "O13": {"Vzz_1e21_V_per_m2": 8.62, "asymmetry": 0.03, "isotope": "17O", "quadrupole_coupling_size_MHz": 5.33, "highest_NQR_line_MHz": 1.6}, "O14": {"Vzz_1e21_V_per_m2": 13.3, "asymmetry": 0.46, "isotope": "17O", "quadrupole_coupling_size_MHz": 8.25, "highest_NQR_line_MHz": 2.38}, "O15": {"Vzz_1e21_V_per_m2": 14.1, "asymmetry": 0.29, "isotope": "17O", "quadrupole_coupling_size_MHz": 8.74, "highest_NQR_line_MHz": 2.58}, "O16": {"Vzz_1e21_V_per_m2": 14.0, "asymmetry": 0.29, "isotope": "17O", "quadrupole_coupling_size_MHz": 8.68, "highest_NQR_line_MHz": 2.56}, "O17": {"Vzz_1e21_V_per_m2": 8.69, "asymmetry": 0.08, "isotope": "17O", "quadrupole_coupling_size_MHz": 5.38, "highest_NQR_line_MHz": 1.61}, "O18": {"Vzz_1e21_V_per_m2": 8.72, "asymmetry": 0.09, "isotope": "17O", "quadrupole_coupling_size_MHz": 5.4, "highest_NQR_line_MHz": 1.62}, "O19": {"Vzz_1e21_V_per_m2": 8.75, "asymmetry": 0.22, "isotope": "17O", "quadrupole_coupling_size_MHz": 5.42, "highest_NQR_line_MHz": 1.61}, "O20": {"Vzz_1e21_V_per_m2": 8.42, "asymmetry": 0.06, "isotope": "17O", "quadrupole_coupling_size_MHz": 5.21, "highest_NQR_line_MHz": 1.56}, "O21": {"Vzz_1e21_V_per_m2": 14.2, "asymmetry": 0.39, "isotope": "17O", "quadrupole_coupling_size_MHz": 8.76, "highest_NQR_line_MHz": 2.56}, "O22": {"Vzz_1e21_V_per_m2": 8.39, "asymmetry": 0.1, "isotope": "17O", "quadrupole_coupling_size_MHz": 5.19, "highest_NQR_line_MHz": 1.55}, "O23": {"Vzz_1e21_V_per_m2": 13.4, "asymmetry": 0.37, "isotope": "17O", "quadrupole_coupling_size_MHz": 8.27, "highest_NQR_line_MHz": 2.42}, "O24": {"Vzz_1e21_V_per_m2": 8.7, "asymmetry": 0.15, "isotope": "17O", "quadrupole_coupling_size_MHz": 5.38, "highest_NQR_line_MHz": 1.61}, "O25": {"Vzz_1e21_V_per_m2": 13.5, "asymmetry": 0.41, "isotope": "17O", "quadrupole_coupling_size_MHz": 8.37, "highest_NQR_line_MHz": 2.43}, "O26": {"Vzz_1e21_V_per_m2": 14.3, "asymmetry": 0.29, "isotope": "17O", "quadrupole_coupling_size_MHz": 8.87, "highest_NQR_line_MHz": 2.62}, "O27": {"Vzz_1e21_V_per_m2": 8.69, "asymmetry": 0.06, "isotope": "17O", "quadrupole_coupling_size_MHz": 5.38, "highest_NQR_line_MHz": 1.61}, "O28": {"Vzz_1e21_V_per_m2": 8.05, "asymmetry": 0.15, "isotope": "17O", "quadrupole_coupling_size_MHz": 4.98, "highest_NQR_line_MHz": 1.49}}}, "structure": {"cell": {"a": 7.273, "b": 9.006, "c": 9.314, "alpha": 82.16, "beta": 77.07, "gamma": 69.63}, "sites": [["La", "1a", -0.0006, -0.0012, 0.0032], ["La", "1a", 0.4723, 0.5022, 0.4674], ["P", "1a", 0.2671, 0.3987, 0.1572], ["P", "1a", 0.3251, 0.9539, 0.4351], ["P", "1a", 0.3686, 0.116, 0.6731], ["P", "1a", 0.3803, 0.5842, 0.8821], ["P", "1a", 0.4333, 0.0564, 0.1291], ["P", "1a", 0.7927, 0.9345, 0.6808], ["P", "1a", 0.8065, 0.465, 0.9105], ["P", "1a", 0.8524, 0.62, 0.1478], ["P", "1a", 0.8882, 0.6028, 0.6033], ["P", "1a", 0.9028, 0.1114, 0.4081], ["O", "1a", 0.044, 0.4959, 0.2101], ["O", "1a", 0.0946, 0.591, 0.5319], ["O", "1a", 0.1162, 0.089, 0.4485], ["O", "1a", 0.2058, 0.1161, 0.8001], ["O", "1a", 0.233, 0.7388, 0.9249], ["O", "1a", 0.2576, 0.2286, 0.1542], ["O", "1a", 0.3178, 0.7944, 0.4307], ["O", "1a", 0.3265, 0.4422, 0.9888], ["O", "1a", 0.3345, 0.9564, 0.0849], ["O", "1a", 0.3697, 0.2596, 0.5762], ["O", "1a", 0.3967, 0.4127, 0.2508], ["O", "1a", 0.4059, 0.9696, 0.5717], ["O", "1a", 0.4218, 0.5318, 0.7313], ["O", "1a", 0.4639, 0.0088, 0.3003], ["O", "1a", 0.5744, 0.0423, 0.7364], ["O", "1a", 0.5834, 0.577, 0.9287], ["O", "1a", 0.6193, 0.0802, 0.0451], ["O", "1a", 0.6746, 0.5822, 0.2305], ["O", "1a", 0.7416, 0.5964, 0.5198], ["O", "1a", 0.7697, 0.2657, 0.464], ["O", "1a", 0.7834, 0.7627, 0.6974], ["O", "1a", 0.8374, 0.3024, 0.9738], ["O", "1a", 0.8425, 0.9677, 0.5087], ["O", "1a", 0.869, 0.7801, 0.135], ["O", "1a", 0.9027, 0.5634, 0.9793], ["O", "1a", 0.899, 0.4717, 0.7426], ["O", "1a", 0.9275, 0.0744, 0.2543], ["O", "1a", 0.9306, 0.9583, 0.7613]], "relaxed_in": "r²SCAN", "starting_structure": "a guess, made by putting other elements into another crystal's structure, and relaxing or resizing it with learned potentials"}, "ground_state": {"method": "r²SCAN", "program": "dft", "energy_above_hull_meV_per_atom": 7, "magnetic_order": "none"}, "notes_on_the_results": {"notes": ["Where the asymmetry is near 1, Vzz's sign and axis say little.", "The remaining notes are on the crystal's structure and ground state.", "The crystal lies 7 meV per atom above another structure of this formula, one from the Materials Project in space group P2_1/c."]}, "run_times": {"this_property": ["r²SCAN single point with electric field gradients (40 atoms, 80 k-points): 46 s on 16 vCPUs (AMD EPYC)."]}}